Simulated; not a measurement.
{"material": "amorphous C₄₈B₄₂H₁₀ at 1.727 g/cm³", "nominal_atomic_percent": {"B": 42.0, "C": 48.0, "H": 10.0}, "how_its_cells_were_made": "Learned potentials (NEPs) cooled 6 melts of about 110 atoms (starting temperature 3200 to 3500 K) at 7 to 30 K/ps, at the stated density. Of several coolings of each, the amorphous one of lowest energy was annealed by the learned potential PET-MAD. The amorphous ones were 6 from NEP89. VASP, in r²SCAN+rVV10 without spin, then relaxed each glass's atoms at 0 K. Springs hindered gas molecules from forming while it was hot. The density is an input. So fast a quench leaves far more dangling bonds than a real film has, and the composition may really crystallise or unmix.", "cell": "Number 1 of 6. One cell's values scatter about the glass's.", "atoms_in_the_cell": {"B": 45, "C": 52, "H": 11}, "structure": {"method": "A learned potential's quench, last relaxed in r²SCAN+rVV10 by our DFT code.", "cubic_cell_side_angstrom": 10.256, "positions_angstrom": {"B": [[5.06, 4.16, 2.38], [5.1, 1.58, 2.08], [4.4, 8.74, 9.63], [0.64, 8.22, 4.68], [6.31, 5.01, 4.59], [9.92, 9.96, 5.53], [2.29, 2.62, 8.03], [5.05, 0.29, 4.85], [3.18, 8.82, 6.79], [8.42, 6.36, 4.09], [8.17, 1.7, 5.43], [2.28, 10.22, 7.87], [0.33, 8.05, 7.35], [7.35, 9.34, 5.81], [5.25, 1.75, 9.96], [4.67, 6.76, 9.7], [4.23, 4.27, 9.88], [2.3, 9.81, 5.54], [0.7, 9.31, 1.52], [8.8, 1.37, 8.51], [1.26, 6.53, 4.57], [6.6, 6.38, 2.18], [4.3, 1.3, 6.16], [5.97, 7.84, 9.48], [3.21, 1.57, 10.05], [6.26, 7.87, 7.66], [1.3, 9.99, 3.01], [2.43, 7.33, 6.02], [6.49, 5.54, 7.53], [6.44, 0.12, 8.53], [3.04, 8.77, 8.55], [4.25, 10.08, 0.47], [8.74, 4.03, 7.81], [4.95, 9.01, 6.86], [1.4, 9.4, 9.2], [8.27, 6.51, 6.69], [7.08, 3.85, 5.92], [8.56, 9.2, 7.6], [8.35, 8.92, 9.62], [3.22, 7.27, 7.51], [2.29, 4.66, 6.57], [3.52, 0.83, 3.62], [0.07, 5.84, 5.96], [4.69, 4.75, 5.4], [6.82, 2.22, 7.71]], "C": [[9.36, 7.15, 3.12], [5.25, 2.58, 4.3], [8.43, 0.12, 5.14], [5.56, 6.56, 8.23], [2.61, 0.4, 2.47], [4.19, 2.83, 0.2], [4.36, 1.34, 7.72], [0.53, 7.16, 3.4], [2.67, 0.47, 0.9], [1.61, 9.89, 0.38], [0.58, 7.89, 8.92], [5.82, 9.5, 5.7], [3.24, 5.3, 5.49], [4.38, 2.91, 1.7], [0.7, 0.11, 7.93], [5.5, 5.43, 1.6], [5.51, 0.7, 0.88], [0.97, 9.74, 4.61], [0.05, 1.42, 8.11], [5.28, 3.97, 3.93], [8.9, 5.65, 5.39], [2.78, 6.33, 4.64], [0.74, 2.61, 7.92], [7.69, 8.05, 6.91], [4.03, 6.23, 8.3], [6.91, 6.19, 3.73], [3.79, 4.76, 8.5], [5.09, 1.37, 3.57], [4.83, 5.52, 0.4], [5.94, 4.92, 6.2], [8.91, 7.65, 1.88], [9.75, 8.32, 9.85], [8.47, 4.19, 5.53], [7.28, 8.0, 0.1], [5.61, 1.52, 8.43], [6.83, 2.3, 6.16], [5.53, 2.0, 5.57], [5.6, 9.08, 8.46], [3.09, 1.27, 8.43], [8.03, 5.5, 7.9], [0.05, 3.85, 7.53], [9.07, 2.95, 4.98], [8.02, 2.77, 8.52], [0.77, 4.75, 6.74], [3.36, 0.59, 5.14], [10.13, 2.91, 4.15], [7.56, 7.38, 1.33], [9.9, 8.31, 1.02], [7.99, 10.25, 8.72], [10.05, 9.48, 7.08], [0.75, 7.33, 5.98], [2.98, 3.97, 7.74]], "H": [[0.26, 1.98, 3.76], [3.4, 2.92, 2.23], [1.12, 7.04, 9.34], [1.18, 7.31, 2.54], [3.42, 6.7, 3.83], [8.16, 5.99, 8.88], [8.3, 0.11, 4.04], [6.56, 7.15, 4.19], [0.38, 3.82, 3.83], [6.4, 0.07, 0.91], [7.66, 3.01, 9.53]]}}, "density": {"method": "It's an input.", "g_per_cm3": 1.73}, "pressure": {"method": "The static pressure at that density, in r²SCAN+rVV10 by our DFT code.", "known_error": "It was within 1.5 GPa of VASP's in 19 films. It depends on the quench, and isn't a prediction of a deposited film's stress.", "gpa": -3.0}, "thermal_conductivity": {"method": "Calculated by the harmonic theory of Allen and Feldman, in r²SCAN+rVV10 without spin, by our plane-wave PAW DFT code. That relaxed the cell's atoms again at its volume, to 0.003 eV/Å, and found its force constants by perturbation theory, at 500 eV and the k-point (¼, ¼, ¼). They were interpolated to 4×4×4 wavevectors. The long-ranged forces of the Born charges are left out in this cell, where the filled and empty levels at that k-point, which may be a defect's, lie within 0.5 eV, and the levels there are smeared by 0.05 eV. A mode's diffusivity sums its couplings to the others by the heat flux, and we gave that sum's delta function a Gaussian's standard deviation of 2.2 meV, which is four spacings of the lower half of the modes. The modes have Bose–Einstein statistics, and the structure is frozen at every temperature. Anharmonicity, the long free paths of sound waves, any electrons' heat and a film's interfaces are left out.", "known_error": "It failed its check, and can read far too low. For 17 films of silicon nitride, silicon and carbon at room temperature, it gave a median 0.7 of the measured value, and 0.4 to 1.0 for eight in ten. It told them apart no better than one constant does. Hydrogenated silicon came out at a third of the measured value, and a bulk diamond-like carbon at under a tenth. Three carbon films read 0.8 to 1.5 at room temperature, and 0.4 to 0.9 at 100 K.", "cautions": ["Some of these results are doubtful; see the notes after them."], "at_300_k_w_per_m_k": 1.34, "along_x_y_and_z_at_300_k_w_per_m_k": [1.43, 1.22, 1.38], "by_temperature_w_per_m_k": {"100 K": 0.402, "150 K": 0.685, "200 K": 0.946, "250 K": 1.17, "300 K": 1.34, "400 K": 1.59, "500 K": 1.75, "600 K": 1.85}, "notes_on_the_results": {"cautions": ["In this cell, halving or doubling the Gaussian changes the value at 100 K by 18%."]}}, "run_times": ["r²SCAN+rVV10 relaxation, perturbation theory and Allen–Feldman sums in our DFT code (108 atoms): 496 s on 16 vCPUs (AMD EPYC)."]}